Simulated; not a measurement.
{"material": "amorphous SiO₂/largely crystalline HfO₂ with an oxide layer of U", "family": "dipole layers between amorphous silica and largely crystalline hafnia", "design": {"dopant": "U", "codopant": null, "share": 50}, "added_cations_1e14_per_cm2": {"U": 7.26}, "method": "Learned potentials made this structure. NEP89 quenched the two films, and PET-MAD relaxed them, and then, with every mass set to 25 u, melted the middle of the stack at 5000 K, held it at 3200 K for 4.5 ps, cooled it to 1400 K in 9 ps and then to 100 K, and relaxed it. r²SCAN at 500 eV (PAW, Γ point, dipole correction) then relaxed it for up to 12 steps, towards 0.12 eV/Å. Atoms tagged 0 stayed where the potentials put them, and those tagged 2 moved as one body. The undoped stacks' and crystalline oxides' values were calculated beforehand in the DFT code, with the same PAW files. A threshold shift is the vacuum step of a blank, which is the same stack with a layer of HfO₂, less this stack's.", "check_against_measurements": "This method missed its check: for six elements, differences between mean shifts were 0.32 V off, where 0.25 was allowed and predicting no change gives 0.44. That supports a large change's direction, and not its size. The other quantities are unchecked. No measured shift was compared for U.", "limits": "There is no silicon channel, gate metal or fixed charge, and the layer was put at the interface by hand. The potentials have no explicit long-range electrostatics. PET-MAD's energies favour large dipoles more than r²SCAN's do, so it probably exaggerates differences between layers. The slab's free faces can set its gap. The melt's height is fixed by an assumed volume for each oxide, which the added thickness mostly repeats.", "note": "This is one small glass. Its step scatters from glass to glass by 0.6 to 1.2 V, depending on the layer, so only the mean of many is a prediction. A state's shares are as the DFT code divides it among the atoms, and another division would give other shares.", "zero_of_the_shifts": "The blank only adds HfO₂ to HfO₂, which should shift nothing, yet its vacuum step lies 0.26 ± 0.05 V from that of the stack with no layer, for an unknown cause. So the zero of these shifts is unsure by about that much, and those from the blank were mostly more negative than the measured ones.", "threshold_shift_of_all_cells_V": {"mean": -0.264, "standard_error": 0.067, "cells": 119, "mean_from_the_stack_with_no_layer": -0.005}, "r2SCAN": {"vacuum_step_hafnia_less_silica_eV": -1.656, "slab_gap_eV": 1.1, "highest_filled_state_shares": {"Si": 0.02, "O": 0.62, "Hf": 0.0, "U": 0.36}, "lowest_empty_state_shares": {"Si": 0.0, "O": 0.1, "Hf": 0.0, "U": 0.9}, "threshold_shift_V": -0.436, "largest_force_left_eV_per_angstrom": 0.243, "dopants": {"U": {"effective_coordination_number": 4.46, "oxygen_bond_angstrom": 1.999, "share_of_its_oxygens_on_Si": 0.42, "share_of_its_oxygens_on_Hf": 0.19}}, "Si_O_Si_bridges": 40, "oxygens_on_one_Si": 16, "O_O_bonds": 0}, "structure_from_the_learned_potentials": {"cell_angstrom": [10.5, 10.5, 31.0], "elements": "Si O Si Si Si O O O O Si O O Si O O O O O Si O O Si O O Si Si O Si O Si O O O O Si O O Si O Si O O O Si Si O Si Si Si O Si O O O Si O O O O O O O O Si O O O O O Si O O O Hf Hf Hf Hf Hf Hf O Hf O Hf O O O O O Hf Hf O O O O Hf O O O Hf O O O O O Hf O O O O Hf Hf Hf Hf O O O O O O O O Hf O Hf O O O Hf O O O O Hf O O O O Hf O Hf O O Hf O O O O U O O O O O O O U O O U O O O U U O O U U O O O O U O O O", "tags": "11110110001110111110001100100110001001000111100100111100011001000011011112122121111121212221122221111212121121221211221111211221112211222222122211111111111111111111111111111111", "positions_angstrom": [[6.481, 9.706, 11.409], [5.933, 9.004, 12.757], [4.97, 5.18, 12.058], [2.599, 7.809, 9.587], [8.864, 7.868, 6.564], [1.31, 10.494, 11.677], [1.812, 7.087, 10.81], [5.533, 2.681, 6.902], [7.373, 4.471, 6.262], [2.384, 2.802, 9.117], [3.644, 8.378, 17.284], [9.652, 4.698, 10.391], [7.965, 3.5, 16.092], [10.433, 10.126, 8.792], [3.933, 4.328, 17.124], [8.736, 1.451, 9.878], [6.967, 8.56, 10.327], [3.36, 1.63, 9.831], [7.976, 7.509, 9.627], [9.747, 3.645, 5.613], [7.304, 3.575, 8.706], [9.928, 2.061, 5.993], [8.832, 4.612, 16.936], [4.654, 9.627, 15.303], [4.35, 5.27, 9.022], [6.373, 3.944, 7.412], [3.258, 9.321, 9.674], [0.784, 9.171, 7.78], [3.167, 4.187, 8.902], [2.373, 3.843, 12.993], [1.969, 2.324, 12.663], [6.188, 0.344, 5.883], [8.029, 0.079, 7.728], [1.421, 7.861, 8.466], [1.016, 1.61, 11.569], [2.064, 2.247, 7.654], [4.922, 0.519, 8.236], [7.826, 4.244, 12.989], [10.311, 8.581, 6.643], [8.949, 4.845, 6.394], [3.718, 6.763, 9.101], [0.333, 8.05, 12.701], [5.272, 0.057, 10.758], [8.477, 4.67, 9.258], [4.144, 0.222, 9.628], [1.906, 10.106, 7.097], [2.13, 1.106, 6.521], [1.199, 9.439, 12.968], [5.07, 1.144, 6.735], [5.334, 5.141, 7.753], [8.508, 1.593, 11.481], [1.806, 2.451, 18.122], [7.659, 0.246, 11.794], [7.524, 5.95, 9.647], [7.746, 10.481, 6.122], [3.649, 1.097, 5.937], [9.071, 6.394, 5.889], [5.105, 5.085, 10.448], [6.339, 4.875, 12.836], [9.815, 1.931, 7.622], [0.899, 1.515, 5.522], [7.794, 2.985, 11.926], [9.45, 4.824, 7.951], [9.256, 0.728, 8.561], [8.181, 7.773, 8.049], [7.981, 8.925, 5.683], [10.14, 6.862, 15.849], [10.203, 10.309, 17.089], [8.751, 1.072, 5.405], [5.042, 3.128, 16.902], [8.123, 3.719, 14.487], [1.147, 2.54, 10.177], [1.823, 1.028, 21.892], [6.998, 9.125, 25.165], [5.269, 7.468, 20.293], [8.748, 6.541, 24.066], [5.246, 1.29, 24.064], [3.484, 4.81, 21.42], [5.246, 6.539, 24.068], [6.369, 3.81, 16.355], [7.033, 4.776, 21.499], [6.931, 8.683, 19.831], [8.762, 2.206, 20.336], [10.459, 0.899, 20.012], [1.745, 10.42, 25.535], [8.775, 3.678, 21.802], [0.001, 5.133, 23.587], [3.524, 8.615, 19.951], [10.497, 9.128, 25.166], [1.746, 6.54, 24.071], [10.494, 10.382, 23.582], [3.503, 3.308, 20.058], [1.687, 6.262, 21.778], [3.495, 10.377, 23.58], [10.497, 3.876, 25.168], [6.998, 2.402, 23.776], [1.744, 2.726, 25.592], [3.508, 0.771, 19.737], [8.631, 7.516, 20.256], [5.258, 8.976, 21.71], [8.885, 5.47, 12.719], [8.748, 7.977, 25.593], [2.348, 0.352, 16.746], [5.246, 10.418, 25.537], [6.968, 10.105, 21.447], [10.498, 7.658, 23.776], [0.54, 10.114, 14.264], [5.272, 3.762, 21.706], [8.745, 10.419, 25.541], [3.516, 10.125, 21.424], [8.748, 1.29, 24.066], [3.497, 9.126, 25.164], [10.476, 10.052, 21.465], [1.747, 7.98, 25.595], [5.206, 1.015, 21.879], [4.451, 6.626, 12.646], [6.999, 10.376, 23.58], [3.496, 7.652, 23.779], [9.388, 7.562, 10.428], [8.67, 8.995, 21.694], [3.198, 6.709, 15.384], [5.334, 2.279, 20.214], [10.496, 2.41, 23.773], [1.701, 2.259, 20.237], [8.85, 6.255, 21.916], [6.998, 7.652, 23.777], [8.744, 5.168, 25.538], [1.782, 7.588, 20.232], [8.751, 1.008, 21.968], [6.974, 6.205, 20.159], [5.247, 2.726, 25.59], [3.493, 5.125, 23.584], [10.46, 4.814, 21.437], [5.09, 6.277, 21.916], [6.994, 5.126, 23.582], [3.496, 2.403, 23.777], [5.245, 5.167, 25.54], [3.496, 3.874, 25.168], [8.748, 2.727, 25.594], [1.744, 1.292, 24.062], [10.455, 3.378, 19.944], [5.247, 7.977, 25.591], [6.997, 3.874, 25.166], [1.747, 5.169, 25.547], [8.522, 0.854, 14.16], [1.271, 4.922, 12.509], [3.843, 4.086, 12.419], [4.49, 8.151, 14.031], [7.783, 9.211, 16.046], [3.479, 6.104, 19.717], [10.465, 8.509, 20.05], [5.572, 6.951, 18.092], [5.932, 7.242, 15.336], [0.424, 2.309, 15.557], [5.696, 10.039, 17.838], [3.265, 6.446, 17.29], [1.706, 3.749, 21.711], [7.082, 3.417, 19.951], [4.008, 0.086, 17.338], [2.466, 3.954, 14.619], [2.766, 8.966, 13.242], [1.492, 7.298, 18.17], [10.494, 6.298, 11.626], [10.172, 6.157, 17.512], [4.16, 2.077, 16.006], [9.994, 1.728, 12.082], [6.725, 8.099, 17.034], [9.502, 0.439, 15.576], [10.179, 5.947, 19.653], [1.774, 9.03, 21.7], [8.518, 7.393, 18.116], [8.338, 2.028, 16.612], [2.023, 3.022, 16.324], [5.234, 2.172, 18.179], [1.472, 5.056, 17.04], [7.073, 0.949, 20.0]]}, "structure_after_r2SCAN": {"cell_angstrom": [10.5, 10.5, 31.0], "elements": "Si O Si Si Si O O O O Si O O Si O O O O O Si O O Si O O Si Si O Si O Si O O O O Si O O Si O Si O O O Si Si O Si Si Si O Si O O O Si O O O O O O O O Si O O O O O Si O O O Hf Hf Hf Hf Hf Hf O Hf O Hf O O O O O Hf Hf O O O O Hf O O O Hf O O O O O Hf O O O O Hf Hf Hf Hf O O O O O O O O Hf O Hf O O O Hf O O O O Hf O O O O Hf O Hf O O Hf O O O O U O O O O O O O U O O U O O O U U O O U U O O O O U O O O", "tags": "11110110001110111110001100100110001001000111100100111100011001000011011112122121111121212221122221111212121121221211221111211221112211222222122211111111111111111111111111111111", "positions_angstrom": [[6.499, 9.717, 11.396], [5.901, 9.025, 12.746], [5.043, 5.172, 12.051], [2.62, 7.839, 9.56], [8.864, 7.868, 6.564], [1.394, 10.442, 11.71], [1.831, 7.174, 10.818], [5.533, 2.681, 6.902], [7.373, 4.471, 6.262], [2.384, 2.802, 9.117], [2.987, 8.598, 17.159], [9.637, 4.723, 10.389], [7.768, 3.5, 16.102], [10.433, 10.126, 8.792], [3.7, 4.438, 17.052], [8.745, 1.438, 9.892], [6.993, 8.55, 10.351], [3.381, 1.647, 9.843], [7.989, 7.504, 9.622], [9.747, 3.645, 5.613], [7.304, 3.575, 8.706], [9.928, 2.061, 5.993], [8.594, 4.637, 16.953], [4.803, 9.483, 15.533], [4.35, 5.27, 9.022], [6.373, 3.944, 7.412], [3.277, 9.34, 9.665], [0.784, 9.171, 7.78], [3.167, 4.187, 8.902], [2.456, 3.829, 12.897], [2.052, 2.299, 12.627], [6.188, 0.344, 5.883], [8.029, 0.079, 7.728], [1.421, 7.861, 8.466], [1.072, 1.556, 11.565], [2.064, 2.247, 7.654], [4.922, 0.519, 8.236], [7.906, 4.242, 12.994], [10.311, 8.581, 6.643], [8.949, 4.845, 6.394], [3.718, 6.763, 9.101], [0.385, 7.991, 12.742], [5.297, 0.072, 10.752], [8.465, 4.675, 9.242], [4.16, 0.241, 9.626], [1.906, 10.106, 7.097], [2.13, 1.106, 6.521], [1.205, 9.41, 13.01], [5.07, 1.144, 6.735], [5.334, 5.141, 7.753], [8.556, 1.562, 11.501], [1.485, 2.559, 17.95], [7.688, 0.224, 11.808], [7.514, 5.954, 9.646], [7.746, 10.481, 6.122], [3.649, 1.097, 5.937], [9.071, 6.394, 5.889], [5.09, 5.052, 10.447], [6.49, 4.984, 12.711], [9.815, 1.931, 7.622], [0.899, 1.515, 5.522], [7.88, 2.97, 11.958], [9.45, 4.824, 7.951], [9.256, 0.728, 8.561], [8.181, 7.773, 8.049], [7.981, 8.925, 5.683], [9.781, 6.929, 15.75], [10.116, 10.354, 17.071], [8.751, 1.072, 5.405], [4.776, 3.213, 16.797], [8.004, 3.742, 14.521], [1.151, 2.49, 10.174], [1.404, 1.063, 21.722], [6.578, 9.155, 25.008], [4.882, 7.552, 20.152], [8.328, 6.571, 23.909], [4.826, 1.319, 23.906], [3.082, 4.83, 21.286], [4.826, 6.568, 23.91], [6.173, 3.805, 16.328], [6.633, 4.838, 21.337], [6.571, 8.752, 19.658], [8.364, 2.272, 20.142], [10.054, 0.972, 19.85], [1.325, 10.45, 25.377], [8.368, 3.714, 21.623], [-0.419, 5.162, 23.43], [3.095, 8.611, 19.862], [10.077, 9.158, 25.009], [1.326, 6.569, 23.913], [10.073, 10.412, 23.424], [3.118, 3.346, 19.922], [1.297, 6.28, 21.64], [3.075, 10.407, 23.422], [10.077, 3.906, 25.01], [6.578, 2.432, 23.618], [1.324, 2.756, 25.434], [2.99, 0.784, 19.549], [8.238, 7.571, 20.136], [4.878, 9.031, 21.547], [9.09, 5.375, 12.804], [8.328, 8.007, 25.436], [2.079, 0.579, 16.376], [4.826, 10.448, 25.379], [6.578, 10.174, 21.299], [10.078, 7.688, 23.618], [0.456, 10.117, 14.226], [4.882, 3.807, 21.576], [8.325, 10.448, 25.383], [3.086, 10.161, 21.274], [8.328, 1.32, 23.908], [3.077, 9.155, 25.007], [10.058, 10.13, 21.318], [1.326, 8.009, 25.437], [4.772, 1.052, 21.702], [4.474, 6.616, 12.6], [6.579, 10.405, 23.423], [3.076, 7.682, 23.621], [9.419, 7.535, 10.416], [8.255, 9.035, 21.569], [3.277, 6.755, 15.384], [4.954, 2.35, 20.086], [10.076, 2.44, 23.616], [1.294, 2.298, 20.055], [8.431, 6.281, 21.755], [6.578, 7.682, 23.619], [8.324, 5.198, 25.38], [1.325, 7.641, 20.146], [8.346, 1.054, 21.79], [6.56, 6.276, 19.99], [4.827, 2.756, 25.433], [3.073, 5.155, 23.427], [10.06, 4.836, 21.29], [4.653, 6.32, 21.735], [6.574, 5.156, 23.425], [3.076, 2.433, 23.619], [4.825, 5.197, 25.383], [3.075, 3.904, 25.01], [8.328, 2.756, 25.436], [1.324, 1.321, 23.905], [10.058, 3.458, 19.755], [4.827, 8.007, 25.433], [6.577, 3.904, 25.008], [1.326, 5.199, 25.389], [8.436, 0.976, 14.17], [1.47, 4.863, 12.146], [4.007, 4.038, 12.561], [4.54, 8.109, 14.028], [7.566, 9.541, 16.192], [3.068, 6.132, 19.491], [10.047, 8.601, 19.915], [5.116, 7.218, 17.906], [6.033, 7.328, 15.186], [0.196, 2.464, 15.391], [5.173, 10.069, 18.007], [2.926, 6.561, 17.283], [1.3, 3.769, 21.549], [6.667, 3.498, 19.783], [3.599, 0.179, 17.243], [2.241, 4.127, 14.476], [2.777, 8.957, 13.395], [1.088, 7.356, 18.074], [10.566, 6.275, 11.579], [9.834, 6.235, 17.41], [3.91, 2.229, 15.822], [10.052, 1.647, 12.084], [6.411, 8.402, 17.011], [9.405, 0.496, 15.571], [9.838, 6.058, 19.547], [1.342, 9.069, 21.59], [8.127, 7.485, 17.964], [8.199, 2.072, 16.687], [1.791, 3.152, 16.164], [4.851, 2.206, 18.055], [1.217, 5.196, 16.866], [6.677, 1.021, 19.853]]}, "run_times": ["melt and quench of 2 cells with the learned potential PET-MAD, 64 runs (176 atoms): 2,322 to 5,152 s each on 4 vCPUs (AMD EPYC, Intel Xeon).", "r²SCAN relaxation, 127 runs (176 atoms): 468 to 9,899 s each on 16 vCPUs (AMD EPYC, Intel Xeon).", "HSE06 single point, 4 runs (176 atoms): 691 to 1,403 s each on 16 vCPUs (AMD EPYC, Intel Xeon)."]}